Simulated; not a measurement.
{"formula": "Ir2Ge3", "space_group": "R-3c", "property": "Bader charges", "method": {"name": "r²SCAN, with Bader's analysis of the density", "program": "our DFT code", "known_error": "In our tests on over 100 crystals, our DFT code's and VASP's mean charges of an element differed by 0.01 e in the median, and by about 0.3 e at most, in perchlorates, where our DFT code's match a calculation with all the electrons."}, "notes": ["A Bader charge is not an oxidation state: in a salt it's usually smaller, and in an alloy it also counts how the atoms share the space.", "Our own script averages the atoms' charges, and gives any maximum of the density on a bond between two like atoms of a non-metal or metalloid to those atoms.", "Electrons between the atoms, as in an electride, count as an atom's unless the density has a maximum there.", "The values leave out spin–orbit coupling."], "structure": {"cell": {"a": 6.153, "c": 16.484}, "sites": [["Ir", "12c", 0, 0, 0.1656], ["Ge", "18e", 0.3486, 0, 0.25]], "relaxed_in": "r²SCAN", "starting_structure": "a calculated one from the Alexandria database"}, "values": {"mean_charges_e": {"Ir": -0.81, "Ge": 0.54}, "mean_basin_volumes_Å3": {"Ir": 20.7, "Ge": 16.2}}, "ground_state": {"method": "r²SCAN", "program": "our DFT code", "energy_above_hull_meV_per_atom": 79, "magnetic_order": "none"}, "run_times": {"this_property": ["Our DFT code, r²SCAN single point with Bader charges (10 atoms, 8×8×8 k-mesh): 26 s on 4 vCPUs (AMD EPYC)."]}}